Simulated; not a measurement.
{"formula": "Zr3Si", "space_group": "I4/mmm", "property": "orbital make-up of the electronic states", "method": {"name": "r²SCAN, with Löwdin's projections of the states", "program": "our DFT code", "known_error": "In our tests on 61 crystals, our DFT code and VASP agreed within 0.05 eV on a centre and 1 point on a share nine times in ten, but another choice of orbitals often changes a share by 10 to 60% of itself, and typically moves a centre by 0.1 eV, or by 0.3 for an early metal's d and 0.7 for a metal's p."}, "notes": ["Our DFT code projects the states on free atoms' orbitals, made orthogonal by Löwdin's method, and our own script averages over energy, so counts and shares are approximate.", "A shell's centre is the mean energy of the middle 80% of its filled states, over all its element's atoms, and its marks are the means around their 10% and 90% points. Its count includes its share of the bonds, so a formally empty shell has one too.", "Energies are from the Fermi level, and states are counted down to −17 eV. A shell may have gaps between its marks, so its centre is a mean and needn't be a level. Weight in a distant band can pull a mark far out, and the centre too.", "Densities of states are of both spins, and are converged to about 5%, except beside narrow peaks and in dips. Those at the Fermi level are averaged over about 0.1 eV, so beside a steep edge they take in its tail.", "The rest of the states lies in shells that aren't named, such as most elements' outer s, or in no orbital, as between the atoms. Most metals' empty p shells aren't projected on, so their neighbours' counts and shares take in part of that weight."], "values": {"filled_shells": {"Zr 4d": {"electrons_per_atom": 3.1, "centre_eV": -1.79, "lower_mark_eV": -4.2, "upper_mark_eV": -0.4}, "Si 3p": {"electrons_per_atom": 3.1, "centre_eV": -3.13, "lower_mark_eV": -4.4, "upper_mark_eV": -1.2}}, "states_at_the_fermi_level_per_eV_per_atom": 0.83, "mean_states_per_eV_per_atom_in_ranges_from_the_fermi_level": {"−1.5 to 0 eV": 0.85, "−0.3 to 0 eV": 0.8, "0 to 0.3 eV": 1.04, "0 to 1.5 eV": 0.88}, "shares_at_the_fermi_level_percent": {"Zr 4d": 82, "Si 3p": 8, "the rest": 10}, "states_at_the_fermi_level_per_eV_per_atom_of_its_element": {"Zr 4d": 0.9, "Si 3p": 0.27}}, "structure": {"cell": {"a": 4.182, "c": 9.272}, "sites": [["Zr", "2a", 0, 0, 0], ["Zr", "4d", 0, 0.5, 0.25], ["Si", "2b", 0, 0, 0.5]], "relaxed_in": "r²SCAN", "starting_structure": "a guess, made by putting other elements into a known structure and scaling its cell"}, "ground_state": {"method": "r²SCAN", "program": "our DFT code", "energy_above_hull_meV_per_atom": 296, "magnetic_order": "none"}, "notes_on_the_results": {"notes": ["Within 1.5 eV of the Fermi level the density of states, per eV and atom and averaged over about 0.1 eV, is highest (1.51) at +0.45 eV. It stays above half of that from −0.28 to +0.72 eV. Within 1.5 eV of the Fermi level it is lowest (0.38) at +0.95 eV.", "The remaining notes are on the crystal's structure and ground state.", "Another structure of this formula, one from the Materials Project in space group P4_2/n, lies 272 meV per atom below the crystal."]}, "run_times": {"this_property": ["Our DFT code, r²SCAN single point with density of states (4 atoms, 9×9×9 k-mesh, 17×17×17 k-mesh for the density of states): 22 s on 4 vCPUs (AMD EPYC)."]}}